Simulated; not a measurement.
{"formula": "Li2MgPaTe4", "space_group": "P2/m", "property": "altermagnetism and spin splitting", "method": {"name": "r²SCAN+rVV10", "program": "dft", "known_error": "Its classing of a given order agreed with a second analysis for all 137 antiferromagnets in our tests, so it is as sure as the calculated order and structure."}, "notes": ["These values belong to the calculated collinear order, which may well not be the real one, and another order would have others.", "The values leave out spin–orbit coupling.", "The remaining notes are on the crystal's structure and ground state.", "Few compounds of Pa have been made, so a missing competing phase is likelier than usual.", "A partly filled 5f shell has several states in r²SCAN, and a calculation can end in one that is up to 0.1 eV per atom above the lowest, with another gap and another ranking of the magnetic orders. In our tests, r²SCAN's volumes for metals with moments on uranium, plutonium or americium ran from 6% too small to 15% too large.", "The ground state's two gaps alone don't show whether spin–orbit coupling has inverted the bands.", "r²SCAN+rVV10 can choose the wrong magnetic order, or give one to a crystal that really has none."], "caution": "The crystal's structure or ground state is in some doubt; see the notes after the results.", "values": {"is_altermagnet": false, "largest_spin_moment_within_a_sphere_μB": 0.87}, "structure": {"cell": {"a": 7.374, "b": 4.243, "c": 7.424, "beta": 108.93}, "sites": [["Li", "1a", 0, 0, 0], ["Li", "1e", 0.5, 0.5, 0], ["Mg", "1f", 0, 0.5, 0.5], ["Pa", "1g", 0.5, 0, 0.5], ["Te", "2m", 0.2401, 0, 0.7444], ["Te", "2n", 0.2426, 0.5, 0.2394]], "relaxed_in": "r²SCAN+rVV10", "starting_structure": "a calculated one from the Alexandria database"}, "ground_state": {"method": "r²SCAN+rVV10", "program": "dft", "energy_above_hull_meV_per_atom": 24, "magnetic_order": "antiferromagnetic", "kind_of_order_is_decided_in_this_method": false}, "notes_on_the_results": {"notes": ["In the calculated order, spins are parallel out to 4.24 Å, and opposed in all of the Pa–Pa pairs at 7.37 Å and in none at 7.42 Å. The real crystal's pattern can be another.", "It isn't an altermagnet, since a translation takes one spin's atoms to the other's, which makes the two spins' bands the same at every k-point. None of the orders that were searched is one.", "The remaining notes are on the crystal's structure and ground state.", "The moments on protactinium are the spins alone, without the orbital moment, which opposes the spin and is usually as large or larger. The real moments on protactinium, and their order, may be quite different, and in many such metals they vanish.", "The magnetic order is undecided, since the lowest states are too close to rank with confidence.", "In r²SCAN+rVV10, a gap as narrow as this crystal's is often half the real one, or less."]}}